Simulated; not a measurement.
{"material": "amorphous Ga₀.₉Lu₀.₁O₁.₀₉N₀.₂₇ on GaN", "family": "amorphous insulators on GaN and silicon carbide", "design": {"channel": "GaN", "host": "Ga", "guest": "Lu", "share": 0.1, "nitrogen": 0.2}, "what": "one periodic stack of amorphous Ga₀.₉Lu₀.₁O₁.₀₉N₀.₂₇ and GaN(0001), with two interfaces", "formula": "Ga171Lu6H18N137O69", "method": "Quenched from the melt with the learned potential PET-MAD, and partly relaxed in r²SCAN with the channel's inner planes held. The barriers use this stack's line-up, HSE06 edges for the channel, and dielectric-dependent PBE0 edges for the vibrating glass. The channel is two mirrored halves, whose backs are capped with hydrogen and face each other across a gap.", "check_against_measurements": {"summary": "Barriers for holes were compared with 18 photoemission values from three groups, mostly of simple oxides on GaN. A change of insulator within one group's values was 0.63 eV off, against 1.03 eV for predicting no change, but among the metal oxides alone it was hardly better than predicting no change. Barriers for electrons failed the same check (1.6 eV off, no better than no change), and oxynitrides, the interface's own dipole and the other properties are unchecked.", "properties": {"barrier for holes": {"bar": "missed, with an error in a change of 0.63 eV, where 0.5 was allowed and predicting no change gives 1.03", "least_change_taken_as_resolved": "0.65 eV"}}, "failed": {"barrier for electrons": "an error in a change of 1.63 eV, against a bar of 0.50 and 1.60 for predicting no change"}}, "known_limit": "Against 12 measured cases on GaN and SiC, ten of this method's conduction edges were within about 0.8 eV, as often high as low. MgO's was about 3 eV too low, and that of an oxide of Al and Ti 1.5 eV too high. So a change in the barrier for electrons between insulators was no better than predicting none.", "caveats": ["By our own rule, a cell is partly crystallised if its cations' strongest Bragg peak is over half a perfect crystal's. Glassy ones have 0.15 to 0.4 of it, and some lie between.", "The hybrid's gaps of these glasses can miss those of real films by about 2 eV either way. Silica's is 9.9 eV against a measured 8.9 (Afanas'ev and Stesmans, 2000), and MgO's barriers on GaN are 2.3 eV for holes and 0.1 for electrons, against a measured 1.2 and 2.8 (Supardan and colleagues, 2019)."], "against_photoemission": "This very pair wasn't compared. In the check's Ga₂O₃ on GaN, the insulator's conduction edge over the channel's valence edge is 0.38 eV below one group's measured value, and the barrier for holes is within 0.1 eV of one group's measured value. Nitrogen moves the valence edge, and this design may miss by another amount.", "quench_ps": 14.1, "partly_crystallised": false, "strongest_bragg_peak_of_the_cations": 0.209, "barriers_ev": {"electrons": 0.592, "holes": 0.251}, "r2scan_gap_at_one_k_point_ev": 1.261, "largest_force_left_ev_angstrom": 0.066, "structure_from_learned_potential": {"lattice_angstrom": [[9.567, 5.524, 0.0], [-9.567, 5.524, 0.0], [0.0, 0.0, 47.948]], "sites_fractional": [["Ga", 0.9981, 0.4965, 0.5841], ["Ga", 0.1713, 0.8347, 0.5859], ["Ga", 0.0019, 0.9914, 0.5866], ["Ga", 0.1669, 0.3301, 0.5849], ["Ga", 0.3338, 0.6653, 0.5848], ["Ga", 0.3331, 0.1633, 0.584], ["Ga", 0.4974, 0.4962, 0.5834], ["Ga", 0.6608, 0.8236, 0.5855], ["Ga", 0.5023, 0.9972, 0.5853], ["Ga", 0.666, 0.3342, 0.5868], ["Ga", 0.8331, 0.6617, 0.5847], ["Ga", 0.8352, 0.1669, 0.5859], ["N", 0.1661, 0.6651, 0.5726], ["N", 0.3363, 0.9979, 0.5713], ["N", 0.1636, 0.1597, 0.5721], ["N", 0.3333, 0.4985, 0.5708], ["N", 0.5012, 0.8312, 0.5714], ["N", 0.5, 0.3314, 0.5714], ["N", 0.6669, 0.6626, 0.5718], ["N", 0.8321, 0.9945, 0.5741], ["N", 0.6684, 0.1678, 0.5732], ["N", 0.832, 0.4967, 0.5714], ["N", 0.0005, 0.8272, 0.572], ["N", 0.9992, 0.3306, 0.5712], ["Ga", 0.1666, 0.6668, 0.5314], ["Ga", 0.3337, 0.9995, 0.5309], ["Ga", 0.166, 0.1656, 0.5313], ["Ga", 0.3331, 0.4999, 0.5307], ["Ga", 0.5003, 0.8332, 0.5309], ["Ga", 0.5005, 0.3331, 0.5309], ["Ga", 0.6669, 0.6665, 0.5309], ["Ga", 0.8334, 0.9994, 0.532], ["Ga", 0.6671, 0.1673, 0.5317], ["Ga", 0.8328, 0.4993, 0.531], ["Ga", 0.0004, 0.8327, 0.5312], ["Ga", 0.9998, 0.3328, 0.5309], ["N", 0.0, 0.5, 0.5177], ["N", 0.1667, 0.8333, 0.5177], ["N", 0.0, 0.0, 0.5177], ["N", 0.1667, 0.3333, 0.5177], ["N", 0.3333, 0.6667, 0.5177], ["N", 0.3333, 0.1667, 0.5177], ["N", 0.5, 0.5, 0.5177], ["N", 0.6667, 0.8333, 0.5177], ["N", 0.5, 0.0, 0.5177], ["N", 0.6667, 0.3333, 0.5177], ["N", 0.8333, 0.6667, 0.5177], ["N", 0.8333, 0.1667, 0.5177], ["Ga", 0.0, 0.5, 0.4768], ["Ga", 0.1667, 0.8333, 0.4768], ["Ga", 0.0, 0.0, 0.4768], ["Ga", 0.1667, 0.3333, 0.4768], ["Ga", 0.3333, 0.6667, 0.4768], ["Ga", 0.3333, 0.1667, 0.4768], ["Ga", 0.5, 0.5, 0.4768], ["Ga", 0.6667, 0.8333, 0.4768], ["Ga", 0.5, 0.0, 0.4768], ["Ga", 0.6667, 0.3333, 0.4768], ["Ga", 0.8333, 0.6667, 0.4768], ["Ga", 0.8333, 0.1667, 0.4768], ["N", 0.1667, 0.6667, 0.4635], ["N", 0.3333, 1.0, 0.4635], ["N", 0.1667, 0.1667, 0.4635], ["N", 0.3333, 0.5, 0.4635], ["N", 0.5, 0.8333, 0.4635], ["N", 0.5, 0.3333, 0.4635], ["N", 0.6667, 0.6667, 0.4635], ["N", 0.8333, 1.0, 0.4635], ["N", 0.6667, 0.1667, 0.4635], ["N", 0.8333, 0.5, 0.4635], ["N", 0.0, 0.8333, 0.4635], ["N", 1.0, 0.3333, 0.4635], ["Ga", 0.1667, 0.6667, 0.4227], ["Ga", 0.3333, 1.0, 0.4227], ["Ga", 0.1667, 0.1667, 0.4227], ["Ga", 0.3333, 0.5, 0.4227], ["Ga", 0.5, 0.8333, 0.4227], ["Ga", 0.5, 0.3333, 0.4227], ["Ga", 0.6667, 0.6667, 0.4227], ["Ga", 0.8333, 1.0, 0.4227], ["Ga", 0.6667, 0.1667, 0.4227], ["Ga", 0.8333, 0.5, 0.4227], ["Ga", 0.0, 0.8333, 0.4227], ["Ga", 1.0, 0.3333, 0.4227], ["N", 0.0, 0.5, 0.4093], ["N", 0.1667, 0.8333, 0.4093], ["N", 0.0, 0.0, 0.4093], ["N", 0.1667, 0.3333, 0.4093], ["N", 0.3333, 0.6667, 0.4093], ["N", 0.3333, 0.1667, 0.4093], ["N", 0.5, 0.5, 0.4093], ["N", 0.6667, 0.8333, 0.4093], ["N", 0.5, 0.0, 0.4093], ["N", 0.6667, 0.3333, 0.4093], ["N", 0.8333, 0.6667, 0.4093], ["N", 0.8333, 0.1667, 0.4093], ["Ga", 0.0, 0.5, 0.3685], ["Ga", 0.1667, 0.8333, 0.3685], ["Ga", 0.0, 0.0, 0.3685], ["Ga", 0.1667, 0.3333, 0.3685], ["Ga", 0.3333, 0.6667, 0.3685], ["Ga", 0.3333, 0.1667, 0.3685], ["Ga", 0.5, 0.5, 0.3685], ["Ga", 0.6667, 0.8333, 0.3685], ["Ga", 0.5, 0.0, 0.3685], ["Ga", 0.6667, 0.3333, 0.3685], ["Ga", 0.8333, 0.6667, 0.3685], ["Ga", 0.8333, 0.1667, 0.3685], ["N", 0.1667, 0.6667, 0.3552], ["N", 0.3333, 1.0, 0.3552], ["N", 0.1667, 0.1667, 0.3552], ["N", 0.3333, 0.5, 0.3552], ["N", 0.5, 0.8333, 0.3552], ["N", 0.5, 0.3333, 0.3552], ["N", 0.6667, 0.6667, 0.3552], ["N", 0.8333, 1.0, 0.3552], ["N", 0.6667, 0.1667, 0.3552], ["N", 0.8333, 0.5, 0.3552], ["N", 0.0, 0.8333, 0.3552], ["N", 1.0, 0.3333, 0.3552], ["H", 0.3333, 1.0, 0.3339], ["H", 0.1667, 0.1667, 0.3339], ["H", 0.3333, 0.5, 0.3339], ["H", 0.5, 0.8333, 0.3339], ["H", 0.6667, 0.6667, 0.3339], ["H", 0.6667, 0.1667, 0.3339], ["H", 0.8333, 0.5, 0.3339], ["H", 0.0, 0.8333, 0.3339], ["H", 1.0, 0.3333, 0.3339], ["Ga", 0.0033, 0.501, 0.0001], ["Ga", 0.1692, 0.8353, 0.0014], ["Ga", 0.0009, 0.0024, 0.0002], ["Ga", 0.1675, 0.3308, 0.9985], ["Ga", 0.3352, 0.6657, 0.0005], ["Ga", 0.3363, 0.1695, 0.0013], ["Ga", 0.5028, 0.4995, 0.0007], ["Ga", 0.6708, 0.8342, 0.9994], ["Ga", 0.4995, 0.0004, 0.0014], ["Ga", 0.6688, 0.3336, 0.0001], ["Ga", 0.8385, 0.6672, 0.0003], ["Ga", 0.8318, 0.1647, 0.0007], ["N", 0.1701, 0.6679, 0.0136], ["N", 0.3345, 0.0022, 0.0139], ["N", 0.1675, 0.1672, 0.0132], ["N", 0.3337, 0.4971, 0.013], ["N", 0.5021, 0.8329, 0.0129], ["N", 0.5018, 0.3347, 0.014], ["N", 0.6693, 0.6665, 0.013], ["N", 0.8337, 0.9993, 0.014], ["N", 0.667, 0.1665, 0.0137], ["N", 0.838, 0.5007, 0.0136], ["N", 0.0024, 0.8364, 0.0135], ["N", 0.0017, 0.3329, 0.0123], ["Ga", 0.1671, 0.6666, 0.0544], ["Ga", 0.3335, 0.0004, 0.0547], ["Ga", 0.1666, 0.1669, 0.0541], ["Ga", 0.3332, 0.4991, 0.054], ["Ga", 0.5007, 0.8331, 0.0541], ["Ga", 0.5005, 0.3338, 0.0545], ["Ga", 0.6671, 0.6669, 0.0541], ["Ga", 0.8332, 0.9996, 0.0544], ["Ga", 0.6671, 0.167, 0.0543], ["Ga", 0.8341, 0.5002, 0.0542], ["Ga", 0.0, 0.8339, 0.0543], ["Ga", 0.0005, 0.3334, 0.0538], ["N", 0.0, 0.5, 0.0675], ["N", 0.1667, 0.8333, 0.0675], ["N", 0.0, 0.0, 0.0675], ["N", 0.1667, 0.3333, 0.0675], ["N", 0.3333, 0.6667, 0.0675], ["N", 0.3333, 0.1667, 0.0675], ["N", 0.5, 0.5, 0.0675], ["N", 0.6667, 0.8333, 0.0675], ["N", 0.5, 0.0, 0.0675], ["N", 0.6667, 0.3333, 0.0675], ["N", 0.8333, 0.6667, 0.0675], ["N", 0.8333, 0.1667, 0.0675], ["Ga", 0.0, 0.5, 0.1083], ["Ga", 0.1667, 0.8333, 0.1083], ["Ga", 0.0, 0.0, 0.1083], ["Ga", 0.1667, 0.3333, 0.1083], ["Ga", 0.3333, 0.6667, 0.1083], ["Ga", 0.3333, 0.1667, 0.1083], ["Ga", 0.5, 0.5, 0.1083], ["Ga", 0.6667, 0.8333, 0.1083], ["Ga", 0.5, 0.0, 0.1083], ["Ga", 0.6667, 0.3333, 0.1083], ["Ga", 0.8333, 0.6667, 0.1083], ["Ga", 0.8333, 0.1667, 0.1083], ["N", 0.1667, 0.6667, 0.1217], ["N", 0.3333, 1.0, 0.1217], ["N", 0.1667, 0.1667, 0.1217], ["N", 0.3333, 0.5, 0.1217], ["N", 0.5, 0.8333, 0.1217], ["N", 0.5, 0.3333, 0.1217], ["N", 0.6667, 0.6667, 0.1217], ["N", 0.8333, 1.0, 0.1217], ["N", 0.6667, 0.1667, 0.1217], ["N", 0.8333, 0.5, 0.1217], ["N", 0.0, 0.8333, 0.1217], ["N", 1.0, 0.3333, 0.1217], ["Ga", 0.1667, 0.6667, 0.1625], ["Ga", 0.3333, 1.0, 0.1625], ["Ga", 0.1667, 0.1667, 0.1625], ["Ga", 0.3333, 0.5, 0.1625], ["Ga", 0.5, 0.8333, 0.1625], ["Ga", 0.5, 0.3333, 0.1625], ["Ga", 0.6667, 0.6667, 0.1625], ["Ga", 0.8333, 1.0, 0.1625], ["Ga", 0.6667, 0.1667, 0.1625], ["Ga", 0.8333, 0.5, 0.1625], ["Ga", 0.0, 0.8333, 0.1625], ["Ga", 1.0, 0.3333, 0.1625], ["N", 0.0, 0.5, 0.1759], ["N", 0.1667, 0.8333, 0.1759], ["N", 0.0, 0.0, 0.1759], ["N", 0.1667, 0.3333, 0.1759], ["N", 0.3333, 0.6667, 0.1759], ["N", 0.3333, 0.1667, 0.1759], ["N", 0.5, 0.5, 0.1759], ["N", 0.6667, 0.8333, 0.1759], ["N", 0.5, 0.0, 0.1759], ["N", 0.6667, 0.3333, 0.1759], ["N", 0.8333, 0.6667, 0.1759], ["N", 0.8333, 0.1667, 0.1759], ["Ga", 0.0, 0.5, 0.2167], ["Ga", 0.1667, 0.8333, 0.2167], ["Ga", 0.0, 0.0, 0.2167], ["Ga", 0.1667, 0.3333, 0.2167], ["Ga", 0.3333, 0.6667, 0.2167], ["Ga", 0.3333, 0.1667, 0.2167], ["Ga", 0.5, 0.5, 0.2167], ["Ga", 0.6667, 0.8333, 0.2167], ["Ga", 0.5, 0.0, 0.2167], ["Ga", 0.6667, 0.3333, 0.2167], ["Ga", 0.8333, 0.6667, 0.2167], ["Ga", 0.8333, 0.1667, 0.2167], ["N", 0.1667, 0.6667, 0.23], ["N", 0.3333, 1.0, 0.23], ["N", 0.1667, 0.1667, 0.23], ["N", 0.3333, 0.5, 0.23], ["N", 0.5, 0.8333, 0.23], ["N", 0.5, 0.3333, 0.23], ["N", 0.6667, 0.6667, 0.23], ["N", 0.8333, 1.0, 0.23], ["N", 0.6667, 0.1667, 0.23], ["N", 0.8333, 0.5, 0.23], ["N", 0.0, 0.8333, 0.23], ["N", 1.0, 0.3333, 0.23], ["H", 0.3333, 1.0, 0.2513], ["H", 0.1667, 0.1667, 0.2513], ["H", 0.3333, 0.5, 0.2513], ["H", 0.5, 0.8333, 0.2513], ["H", 0.6667, 0.6667, 0.2513], ["H", 0.6667, 0.1667, 0.2513], ["H", 0.8333, 0.5, 0.2513], ["H", 0.0, 0.8333, 0.2513], ["H", 1.0, 0.3333, 0.2513], ["Ga", 0.689, 0.4967, 0.9464], ["O", 0.977, 0.6641, 0.6662], ["N", 0.9362, 0.1647, 0.9051], ["O", 0.5064, 0.498, 0.9597], ["O", 0.4811, 0.1815, 0.6671], ["Ga", 0.843, 0.8343, 0.9452], ["N", 0.3543, 0.8799, 0.7649], ["O", 0.5437, 0.4414, 0.8198], ["N", 0.2184, 0.1964, 0.8238], ["O", 0.3684, 0.5854, 0.6729], ["Lu", 0.5263, 0.7724, 0.863], ["Ga", 0.7349, 0.9811, 0.8195], ["Ga", 0.6051, 0.6256, 0.8039], ["O", 0.4595, 0.3557, 0.7236], ["O", 0.6622, 0.5541, 0.7728], ["N", 0.1707, 0.3419, 0.6234], ["O", 0.6828, 0.9556, 0.6787], ["O", 0.1457, 0.1426, 0.7214], ["Ga", 0.2525, 0.9048, 0.6985], ["O", 0.8807, 0.5176, 0.8123], ["Ga", 0.1764, 0.4974, 0.9442], ["N", 0.8349, 0.88, 0.7292], ["O", 0.3721, 0.0334, 0.8441], ["O", 0.2771, 0.0112, 0.912], ["Lu", 0.4843, 0.8248, 0.654], ["O", 0.6639, 0.3681, 0.625], ["O", 0.1136, 0.6083, 0.7785], ["Ga", 0.6512, 0.0016, 0.9458], ["O", 0.9829, 0.9483, 0.6251], ["O", 0.5837, 0.4795, 0.6705], ["Ga", 0.3788, 0.2964, 0.8029], ["Ga", 0.8389, 0.4929, 0.6439], ["O", 0.9765, 0.0928, 0.6762], ["Lu", 0.8274, 0.982, 0.6442], ["Ga", 0.0104, 0.4143, 0.7835], ["N", 0.047, 0.6886, 0.9061], ["Ga", 0.3218, 0.2028, 0.7459], ["N", 0.171, 0.4923, 0.9043], ["O", 0.0587, 0.9234, 0.8655], ["Lu", 0.6839, 0.3821, 0.7891], ["O", 0.9293, 0.8557, 0.9118], ["Ga", 0.5018, 0.5236, 0.7518], ["O", 0.3455, 0.7892, 0.8761], ["O", 0.064, 0.4041, 0.6737], ["O", 0.6169, 0.0019, 0.9103], ["Ga", 0.3043, 0.8394, 0.8401], ["Ga", 0.5693, 0.1363, 0.851], ["Lu", 0.6001, 0.3071, 0.6997], ["Ga", 0.1976, 0.7214, 0.7473], ["N", 0.6814, 0.992, 0.777], ["O", 0.8341, 0.3383, 0.7687], ["O", 0.7965, 0.6332, 0.8629], ["Ga", 0.8661, 0.5537, 0.8884], ["O", 0.4991, 0.9818, 0.6236], ["Ga", 0.2063, 0.5511, 0.6966], ["O", 0.9172, 0.0358, 0.8163], ["O", 0.3561, 0.1669, 0.6221], ["Ga", 0.0327, 0.9423, 0.7363], ["N", 0.9064, 0.4196, 0.874], ["O", 0.1773, 0.8426, 0.9625], ["Ga", 0.7307, 0.6985, 0.7061], ["N", 0.6642, 0.0289, 0.852], ["Ga", 0.4849, 0.3226, 0.6438], ["N", 0.8979, 0.1972, 0.723], ["Ga", 0.0508, 0.6736, 0.813], ["Ga", 0.332, 0.3144, 0.9431], ["O", 0.825, 0.648, 0.6244], ["Ga", 0.3387, 0.4952, 0.8929], ["Lu", 0.5655, 0.4473, 0.8711], ["O", 0.143, 0.9632, 0.676], ["O", 0.6333, 0.1732, 0.7314], ["O", 0.489, 0.9979, 0.9624], ["O", 0.9821, 0.0071, 0.9611], ["Ga", 0.4671, 0.0587, 0.748], ["O", 0.7796, 0.5684, 0.7162], ["Ga", 0.7616, 0.0445, 0.8862], ["Ga", 0.1881, 0.0242, 0.8374], ["O", 0.4323, 0.8061, 0.8215], ["O", 0.8213, 0.145, 0.962], ["N", 0.4319, 0.172, 0.7774], ["Ga", 0.9548, 0.6276, 0.7042], ["Ga", 0.3732, 0.0249, 0.6416], ["O", 0.1351, 0.656, 0.8453], ["Ga", 0.3373, 0.0059, 0.9458], ["O", 0.8581, 0.1714, 0.625], ["N", 0.6711, 0.8343, 0.9586], ["Ga", 0.7695, 0.1626, 0.754], ["N", 0.8502, 0.6719, 0.9603], ["Ga", 0.1603, 0.1405, 0.6799], ["O", 0.1883, 0.8677, 0.624], ["Ga", 0.4719, 0.8256, 0.7845], ["Ga", 0.1068, 0.8862, 0.9005], ["Ga", 0.2728, 0.9806, 0.7854], ["O", 0.43, 0.5404, 0.8599], ["O", 0.3387, 0.1689, 0.962], ["O", 0.7968, 0.3768, 0.6776], ["O", 0.4916, 0.4966, 0.6236], ["Ga", 0.3229, 0.4975, 0.6371], ["O", 0.154, 0.0257, 0.7649], ["Ga", 0.8621, 0.8168, 0.8727], ["Ga", 0.095, 0.2754, 0.7346], ["O", 0.0237, 0.516, 0.7179], ["Ga", 0.832, 0.0232, 0.7031], ["O", 0.0038, 0.3437, 0.8195], ["O", 0.2427, 0.4352, 0.7194], ["O", 0.6877, 0.2552, 0.8218], ["O", 0.038, 0.5291, 0.9608], ["Ga", 0.9157, 0.3435, 0.6986], ["N", 0.5328, 0.6959, 0.773], ["O", 0.6489, 0.7963, 0.6253], ["O", 0.3513, 0.8947, 0.6695], ["O", 0.6668, 0.3428, 0.9628], ["O", 0.9683, 0.4703, 0.6229], ["O", 0.0673, 0.2864, 0.7724], ["Ga", 0.034, 0.8335, 0.6457], ["O", 0.2701, 0.7299, 0.7123], ["O", 0.6712, 0.7781, 0.8267], ["N", 0.1646, 0.3223, 0.9572], ["Ga", 0.7031, 0.8494, 0.7588], ["O", 0.3512, 0.667, 0.6229], ["O", 0.3492, 0.0637, 0.7208], ["O", 0.3127, 0.3052, 0.6705], ["O", 0.7774, 0.7695, 0.6706], ["Ga", 0.9907, 0.3401, 0.8931], ["Ga", 0.5091, 0.673, 0.9448], ["O", 0.7355, 0.8642, 0.8813], ["O", 0.5773, 0.2738, 0.8719], ["O", 0.348, 0.3666, 0.7694], ["Ga", 0.0231, 0.6819, 0.9455], ["Ga", 0.1676, 0.6447, 0.8837], ["O", 0.4797, 0.6609, 0.9086], ["Ga", 0.9837, 0.1621, 0.9425], ["O", 0.5452, 0.6198, 0.717], ["O", 0.0826, 0.8015, 0.725], ["Ga", 0.667, 0.6397, 0.6431], ["Ga", 0.0152, 0.3392, 0.6369], ["O", 0.3397, 0.6416, 0.9615], ["O", 0.3783, 0.3619, 0.9072], ["Ga", 0.0631, 0.2063, 0.8101], ["Ga", 0.8632, 0.3706, 0.8369], ["O", 0.7048, 0.5091, 0.9094], ["Ga", 0.4164, 0.4592, 0.6949], ["N", 0.1638, 0.867, 0.8142]]}, "structure_after_r2scan": {"lattice_angstrom": [[9.567, 5.524, 0.0], [-9.567, 5.524, 0.0], [0.0, 0.0, 47.948]], "sites_fractional": [["Ga", 0.9969, 0.4975, 0.5842], ["Ga", 0.1706, 0.8363, 0.586], ["Ga", 0.0007, 0.9923, 0.5867], ["Ga", 0.1662, 0.3322, 0.5848], ["Ga", 0.3333, 0.6671, 0.5849], ["Ga", 0.3327, 0.1647, 0.5841], ["Ga", 0.4964, 0.4976, 0.5834], ["Ga", 0.66, 0.8253, 0.5856], ["Ga", 0.5014, 0.9987, 0.5855], ["Ga", 0.665, 0.3358, 0.5869], ["Ga", 0.8316, 0.6628, 0.5848], ["Ga", 0.8347, 0.1678, 0.5857], ["N", 0.1653, 0.6664, 0.5726], ["N", 0.3359, 0.9995, 0.5713], ["N", 0.1631, 0.1611, 0.5722], ["N", 0.333, 0.5004, 0.5707], ["N", 0.5008, 0.8331, 0.5714], ["N", 0.4993, 0.333, 0.5714], ["N", 0.6658, 0.6639, 0.5718], ["N", 0.8316, 0.9956, 0.5739], ["N", 0.6677, 0.1691, 0.5732], ["N", 0.831, 0.498, 0.5714], ["N", 0.9997, 0.8282, 0.572], ["N", 0.9983, 0.3319, 0.571], ["Ga", 0.1665, 0.667, 0.5315], ["Ga", 0.3338, 0.9997, 0.5311], ["Ga", 0.1659, 0.1657, 0.5314], ["Ga", 0.3331, 0.5001, 0.5307], ["Ga", 0.5003, 0.8335, 0.5311], ["Ga", 0.5004, 0.3332, 0.531], ["Ga", 0.6668, 0.6666, 0.531], ["Ga", 0.8334, 0.9995, 0.5321], ["Ga", 0.6669, 0.1674, 0.5319], ["Ga", 0.8327, 0.4995, 0.531], ["Ga", 0.0003, 0.8328, 0.5314], ["Ga", 0.9998, 0.3331, 0.5309], ["N", 0.0, 0.5, 0.5177], ["N", 0.1667, 0.8333, 0.5177], ["N", 0.0, 0.0, 0.5177], ["N", 0.1667, 0.3333, 0.5177], ["N", 0.3333, 0.6667, 0.5177], ["N", 0.3333, 0.1667, 0.5177], ["N", 0.5, 0.5, 0.5177], ["N", 0.6667, 0.8333, 0.5177], ["N", 0.5, 0.0, 0.5177], ["N", 0.6667, 0.3333, 0.5177], ["N", 0.8333, 0.6667, 0.5177], ["N", 0.8333, 0.1667, 0.5177], ["Ga", 0.0, 0.5, 0.4768], ["Ga", 0.1667, 0.8333, 0.4768], ["Ga", 0.0, 0.0, 0.4768], ["Ga", 0.1667, 0.3333, 0.4768], ["Ga", 0.3333, 0.6667, 0.4768], ["Ga", 0.3333, 0.1667, 0.4768], ["Ga", 0.5, 0.5, 0.4768], ["Ga", 0.6667, 0.8333, 0.4768], ["Ga", 0.5, 0.0, 0.4768], ["Ga", 0.6667, 0.3333, 0.4768], ["Ga", 0.8333, 0.6667, 0.4768], ["Ga", 0.8333, 0.1667, 0.4768], ["N", 0.1667, 0.6667, 0.4635], ["N", 0.3333, 1.0, 0.4635], ["N", 0.1667, 0.1667, 0.4635], ["N", 0.3333, 0.5, 0.4635], ["N", 0.5, 0.8333, 0.4635], ["N", 0.5, 0.3333, 0.4635], ["N", 0.6667, 0.6667, 0.4635], ["N", 0.8333, 1.0, 0.4635], ["N", 0.6667, 0.1667, 0.4635], ["N", 0.8333, 0.5, 0.4635], ["N", 0.0, 0.8333, 0.4635], ["N", 1.0, 0.3333, 0.4635], ["Ga", 0.1667, 0.6667, 0.4227], ["Ga", 0.3333, 1.0, 0.4227], ["Ga", 0.1667, 0.1667, 0.4227], ["Ga", 0.3333, 0.5, 0.4227], ["Ga", 0.5, 0.8333, 0.4227], ["Ga", 0.5, 0.3333, 0.4227], ["Ga", 0.6667, 0.6667, 0.4227], ["Ga", 0.8333, 1.0, 0.4227], ["Ga", 0.6667, 0.1667, 0.4227], ["Ga", 0.8333, 0.5, 0.4227], ["Ga", 0.0, 0.8333, 0.4227], ["Ga", 1.0, 0.3333, 0.4227], ["N", 0.0, 0.5, 0.4093], ["N", 0.1667, 0.8333, 0.4093], ["N", 0.0, 0.0, 0.4093], ["N", 0.1667, 0.3333, 0.4093], ["N", 0.3333, 0.6667, 0.4093], ["N", 0.3333, 0.1667, 0.4093], ["N", 0.5, 0.5, 0.4093], ["N", 0.6667, 0.8333, 0.4093], ["N", 0.5, 0.0, 0.4093], ["N", 0.6667, 0.3333, 0.4093], ["N", 0.8333, 0.6667, 0.4093], ["N", 0.8333, 0.1667, 0.4093], ["Ga", 0.0, 0.5, 0.3685], ["Ga", 0.1667, 0.8333, 0.3685], ["Ga", 0.0, 0.0, 0.3685], ["Ga", 0.1667, 0.3333, 0.3685], ["Ga", 0.3333, 0.6667, 0.3685], ["Ga", 0.3333, 0.1667, 0.3685], ["Ga", 0.5, 0.5, 0.3685], ["Ga", 0.6667, 0.8333, 0.3685], ["Ga", 0.5, 0.0, 0.3685], ["Ga", 0.6667, 0.3333, 0.3685], ["Ga", 0.8333, 0.6667, 0.3685], ["Ga", 0.8333, 0.1667, 0.3685], ["N", 0.1667, 0.6667, 0.3552], ["N", 0.3333, 1.0, 0.3552], ["N", 0.1667, 0.1667, 0.3552], ["N", 0.3333, 0.5, 0.3552], ["N", 0.5, 0.8333, 0.3552], ["N", 0.5, 0.3333, 0.3552], ["N", 0.6667, 0.6667, 0.3552], ["N", 0.8333, 1.0, 0.3552], ["N", 0.6667, 0.1667, 0.3552], ["N", 0.8333, 0.5, 0.3552], ["N", 0.0, 0.8333, 0.3552], ["N", 1.0, 0.3333, 0.3552], ["H", 0.3333, 1.0, 0.3339], ["H", 0.1667, 0.1667, 0.3339], ["H", 0.3333, 0.5, 0.3339], ["H", 0.5, 0.8333, 0.3339], ["H", 0.6667, 0.6667, 0.3339], ["H", 0.6667, 0.1667, 0.3339], ["H", 0.8333, 0.5, 0.3339], ["H", 0.0, 0.8333, 0.3339], ["H", 1.0, 0.3333, 0.3339], ["Ga", 0.002, 0.5028, 0.9997], ["Ga", 0.1683, 0.8368, 0.0011], ["Ga", 0.0, 0.0041, 0.9999], ["Ga", 0.1662, 0.3323, 0.998], ["Ga", 0.3341, 0.6671, 0.0003], ["Ga", 0.3353, 0.1712, 0.0009], ["Ga", 0.5015, 0.5007, 0.0003], ["Ga", 0.6694, 0.836, 0.9991], ["Ga", 0.498, 0.0019, 0.0011], ["Ga", 0.6681, 0.3352, 0.9995], ["Ga", 0.837, 0.6688, 0.9999], ["Ga", 0.831, 0.1662, 0.0004], ["N", 0.1691, 0.6693, 0.0135], ["N", 0.3335, 0.0038, 0.0138], ["N", 0.1668, 0.1688, 0.0131], ["N", 0.3329, 0.4983, 0.0129], ["N", 0.5009, 0.8345, 0.0129], ["N", 0.5013, 0.3361, 0.0138], ["N", 0.6679, 0.668, 0.0129], ["N", 0.8329, 0.0007, 0.014], ["N", 0.666, 0.1679, 0.0134], ["N", 0.8371, 0.5023, 0.0135], ["N", 0.0016, 0.8379, 0.0134], ["N", 0.0007, 0.3347, 0.0122], ["Ga", 0.167, 0.6668, 0.0542], ["Ga", 0.3334, 0.0006, 0.0545], ["Ga", 0.1664, 0.1671, 0.0539], ["Ga", 0.3331, 0.4991, 0.0538], ["Ga", 0.5005, 0.8333, 0.0539], ["Ga", 0.5005, 0.334, 0.0542], ["Ga", 0.6669, 0.667, 0.0538], ["Ga", 0.8331, 0.9997, 0.0542], ["Ga", 0.6669, 0.1672, 0.0541], ["Ga", 0.834, 0.5003, 0.054], ["Ga", 0.9999, 0.8341, 0.0541], ["Ga", 0.0004, 0.3336, 0.0536], ["N", 0.0, 0.5, 0.0675], ["N", 0.1667, 0.8333, 0.0675], ["N", 0.0, 0.0, 0.0675], ["N", 0.1667, 0.3333, 0.0675], ["N", 0.3333, 0.6667, 0.0675], ["N", 0.3333, 0.1667, 0.0675], ["N", 0.5, 0.5, 0.0675], ["N", 0.6667, 0.8333, 0.0675], ["N", 0.5, 0.0, 0.0675], ["N", 0.6667, 0.3333, 0.0675], ["N", 0.8333, 0.6667, 0.0675], ["N", 0.8333, 0.1667, 0.0675], ["Ga", 0.0, 0.5, 0.1083], ["Ga", 0.1667, 0.8333, 0.1083], ["Ga", 0.0, 0.0, 0.1083], ["Ga", 0.1667, 0.3333, 0.1083], ["Ga", 0.3333, 0.6667, 0.1083], ["Ga", 0.3333, 0.1667, 0.1083], ["Ga", 0.5, 0.5, 0.1083], ["Ga", 0.6667, 0.8333, 0.1083], ["Ga", 0.5, 0.0, 0.1083], ["Ga", 0.6667, 0.3333, 0.1083], ["Ga", 0.8333, 0.6667, 0.1083], ["Ga", 0.8333, 0.1667, 0.1083], ["N", 0.1667, 0.6667, 0.1217], ["N", 0.3333, 1.0, 0.1217], ["N", 0.1667, 0.1667, 0.1217], ["N", 0.3333, 0.5, 0.1217], ["N", 0.5, 0.8333, 0.1217], ["N", 0.5, 0.3333, 0.1217], ["N", 0.6667, 0.6667, 0.1217], ["N", 0.8333, 1.0, 0.1217], ["N", 0.6667, 0.1667, 0.1217], ["N", 0.8333, 0.5, 0.1217], ["N", 0.0, 0.8333, 0.1217], ["N", 1.0, 0.3333, 0.1217], ["Ga", 0.1667, 0.6667, 0.1625], ["Ga", 0.3333, 1.0, 0.1625], ["Ga", 0.1667, 0.1667, 0.1625], ["Ga", 0.3333, 0.5, 0.1625], ["Ga", 0.5, 0.8333, 0.1625], ["Ga", 0.5, 0.3333, 0.1625], ["Ga", 0.6667, 0.6667, 0.1625], ["Ga", 0.8333, 1.0, 0.1625], ["Ga", 0.6667, 0.1667, 0.1625], ["Ga", 0.8333, 0.5, 0.1625], ["Ga", 0.0, 0.8333, 0.1625], ["Ga", 1.0, 0.3333, 0.1625], ["N", 0.0, 0.5, 0.1759], ["N", 0.1667, 0.8333, 0.1759], ["N", 0.0, 0.0, 0.1759], ["N", 0.1667, 0.3333, 0.1759], ["N", 0.3333, 0.6667, 0.1759], ["N", 0.3333, 0.1667, 0.1759], ["N", 0.5, 0.5, 0.1759], ["N", 0.6667, 0.8333, 0.1759], ["N", 0.5, 0.0, 0.1759], ["N", 0.6667, 0.3333, 0.1759], ["N", 0.8333, 0.6667, 0.1759], ["N", 0.8333, 0.1667, 0.1759], ["Ga", 0.0, 0.5, 0.2167], ["Ga", 0.1667, 0.8333, 0.2167], ["Ga", 0.0, 0.0, 0.2167], ["Ga", 0.1667, 0.3333, 0.2167], ["Ga", 0.3333, 0.6667, 0.2167], ["Ga", 0.3333, 0.1667, 0.2167], ["Ga", 0.5, 0.5, 0.2167], ["Ga", 0.6667, 0.8333, 0.2167], ["Ga", 0.5, 0.0, 0.2167], ["Ga", 0.6667, 0.3333, 0.2167], ["Ga", 0.8333, 0.6667, 0.2167], ["Ga", 0.8333, 0.1667, 0.2167], ["N", 0.1667, 0.6667, 0.23], ["N", 0.3333, 1.0, 0.23], ["N", 0.1667, 0.1667, 0.23], ["N", 0.3333, 0.5, 0.23], ["N", 0.5, 0.8333, 0.23], ["N", 0.5, 0.3333, 0.23], ["N", 0.6667, 0.6667, 0.23], ["N", 0.8333, 1.0, 0.23], ["N", 0.6667, 0.1667, 0.23], ["N", 0.8333, 0.5, 0.23], ["N", 0.0, 0.8333, 0.23], ["N", 1.0, 0.3333, 0.23], ["H", 0.3333, 1.0, 0.2513], ["H", 0.1667, 0.1667, 0.2513], ["H", 0.3333, 0.5, 0.2513], ["H", 0.5, 0.8333, 0.2513], ["H", 0.6667, 0.6667, 0.2513], ["H", 0.6667, 0.1667, 0.2513], ["H", 0.8333, 0.5, 0.2513], ["H", 0.0, 0.8333, 0.2513], ["H", 1.0, 0.3333, 0.2513], ["Ga", 0.6858, 0.5002, 0.9459], ["O", 0.9767, 0.6705, 0.666], ["N", 0.9353, 0.1722, 0.9044], ["O", 0.5046, 0.5007, 0.9595], ["O", 0.4812, 0.1889, 0.6674], ["Ga", 0.8404, 0.8382, 0.9453], ["N", 0.3517, 0.8909, 0.7653], ["O", 0.5393, 0.4532, 0.8196], ["N", 0.2144, 0.2058, 0.8238], ["O", 0.3623, 0.5901, 0.6731], ["Lu", 0.5208, 0.7814, 0.8627], ["Ga", 0.7316, 0.9924, 0.8196], ["Ga", 0.5994, 0.6361, 0.8038], ["O", 0.4545, 0.362, 0.7236], ["O", 0.6597, 0.5671, 0.7725], ["N", 0.1685, 0.3475, 0.6231], ["O", 0.6796, 0.9618, 0.6789], ["O", 0.1409, 0.1495, 0.7219], ["Ga", 0.2514, 0.9125, 0.699], ["O", 0.8758, 0.526, 0.8126], ["Ga", 0.1735, 0.501, 0.944], ["N", 0.8294, 0.8858, 0.7296], ["O", 0.3671, 0.0425, 0.8445], ["O", 0.2714, 0.0191, 0.9123], ["Lu", 0.4814, 0.828, 0.6547], ["O", 0.6611, 0.3706, 0.6248], ["O", 0.108, 0.6177, 0.7784], ["Ga", 0.6492, 0.005, 0.9455], ["O", 0.9799, 0.9484, 0.625], ["O", 0.5796, 0.485, 0.6703], ["Ga", 0.3744, 0.3054, 0.8028], ["Ga", 0.8363, 0.4967, 0.6438], ["O", 0.9725, 0.0948, 0.6768], ["Lu", 0.8256, 0.983, 0.6448], ["Ga", 0.0072, 0.4239, 0.7837], ["N", 0.0418, 0.6961, 0.9059], ["Ga", 0.3164, 0.2107, 0.7462], ["N", 0.1661, 0.5002, 0.9043], ["O", 0.0548, 0.933, 0.8657], ["Lu", 0.6809, 0.3937, 0.7891], ["O", 0.9243, 0.8651, 0.9117], ["Ga", 0.496, 0.5335, 0.752], ["O", 0.3412, 0.7988, 0.8766], ["O", 0.0594, 0.4058, 0.6737], ["O", 0.6153, 0.0137, 0.9104], ["Ga", 0.2973, 0.8483, 0.8406], ["Ga", 0.5646, 0.1465, 0.8506], ["Lu", 0.5991, 0.3171, 0.7002], ["Ga", 0.1979, 0.7323, 0.748], ["N", 0.6788, 0.001, 0.7772], ["O", 0.8314, 0.3486, 0.7686], ["O", 0.7942, 0.6437, 0.8626], ["Ga", 0.8612, 0.5611, 0.888], ["O", 0.4971, 0.9848, 0.6238], ["Ga", 0.2002, 0.5563, 0.6969], ["O", 0.9138, 0.0461, 0.8171], ["O", 0.3565, 0.1715, 0.622], ["Ga", 0.0271, 0.9475, 0.7368], ["N", 0.8973, 0.4237, 0.8741], ["O", 0.1759, 0.8454, 0.9623], ["Ga", 0.727, 0.7061, 0.7067], ["N", 0.6609, 0.0405, 0.8519], ["Ga", 0.4831, 0.328, 0.644], ["N", 0.8936, 0.2038, 0.7231], ["Ga", 0.0454, 0.6827, 0.8136], ["Ga", 0.3278, 0.3163, 0.9424], ["O", 0.8191, 0.6476, 0.6241], ["Ga", 0.3329, 0.5024, 0.8927], ["Lu", 0.5621, 0.4611, 0.8701], ["O", 0.1453, 0.9723, 0.6756], ["O", 0.6298, 0.1821, 0.7319], ["O", 0.4861, 0.9999, 0.9621], ["O", 0.9806, 0.011, 0.961], ["Ga", 0.4634, 0.0701, 0.7486], ["O", 0.7755, 0.5737, 0.7153], ["Ga", 0.7579, 0.0533, 0.8859], ["Ga", 0.1852, 0.0347, 0.8378], ["O", 0.4248, 0.815, 0.8219], ["O", 0.8196, 0.1468, 0.9619], ["N", 0.4259, 0.1815, 0.7775], ["Ga", 0.9524, 0.6354, 0.7041], ["Ga", 0.3747, 0.032, 0.6423], ["O", 0.1287, 0.6639, 0.8457], ["Ga", 0.3348, 0.0091, 0.9455], ["O", 0.8585, 0.1717, 0.6246], ["N", 0.6684, 0.8374, 0.9583], ["Ga", 0.7669, 0.1723, 0.7543], ["N", 0.8476, 0.6755, 0.96], ["Ga", 0.1578, 0.147, 0.6808], ["O", 0.1892, 0.8732, 0.6238], ["Ga", 0.4696, 0.8377, 0.7851], ["Ga", 0.1013, 0.8938, 0.9006], ["Ga", 0.2676, 0.9889, 0.7859], ["O", 0.4218, 0.5497, 0.8594], ["O", 0.3379, 0.173, 0.9618], ["O", 0.7928, 0.3823, 0.6772], ["O", 0.4881, 0.499, 0.6234], ["Ga", 0.3202, 0.5008, 0.6374], ["O", 0.1474, 0.0298, 0.7652], ["Ga", 0.8586, 0.8267, 0.8727], ["Ga", 0.0896, 0.282, 0.735], ["O", 0.0194, 0.5214, 0.7171], ["Ga", 0.8276, 0.0295, 0.7037], ["O", 1.0, 0.3538, 0.8197], ["O", 0.2377, 0.4405, 0.7194], ["O", 0.6826, 0.2623, 0.821], ["O", 0.0353, 0.533, 0.9606], ["Ga", 0.911, 0.3484, 0.6984], ["N", 0.5259, 0.705, 0.7729], ["O", 0.6471, 0.799, 0.6251], ["O", 0.3495, 0.9004, 0.67], ["O", 0.6672, 0.3472, 0.9623], ["O", 0.9634, 0.4705, 0.6227], ["O", 0.0617, 0.2936, 0.7726], ["Ga", 0.0382, 0.8411, 0.6461], ["O", 0.2665, 0.736, 0.7128], ["O", 0.666, 0.789, 0.8264], ["N", 0.1619, 0.3256, 0.9569], ["Ga", 0.6989, 0.8571, 0.7594], ["O", 0.3506, 0.6709, 0.6228], ["O", 0.3455, 0.0715, 0.721], ["O", 0.3082, 0.3116, 0.6705], ["O", 0.7727, 0.7735, 0.6708], ["Ga", 0.9844, 0.3481, 0.8934], ["Ga", 0.507, 0.6757, 0.9446], ["O", 0.7305, 0.8728, 0.8808], ["O", 0.5721, 0.2878, 0.8702], ["O", 0.3434, 0.3763, 0.7694], ["Ga", 0.0199, 0.6859, 0.9451], ["Ga", 0.1639, 0.6539, 0.8839], ["O", 0.4775, 0.6661, 0.9085], ["Ga", 0.9821, 0.166, 0.9418], ["O", 0.5406, 0.6262, 0.717], ["O", 0.0785, 0.8089, 0.7247], ["Ga", 0.6647, 0.6428, 0.6433], ["Ga", 0.0121, 0.3409, 0.6372], ["O", 0.3377, 0.6433, 0.9615], ["O", 0.3692, 0.3662, 0.9066], ["Ga", 0.059, 0.2165, 0.8107], ["Ga", 0.8568, 0.3769, 0.8369], ["O", 0.6996, 0.5176, 0.9091], ["Ga", 0.4105, 0.4642, 0.6953], ["N", 0.1587, 0.8758, 0.8147]]}, "definitions": "The barrier for holes is the channel's valence edge less the insulator's, and that for electrons is the insulator's conduction edge less the channel's. By our own rule, the glass's valence edge passes over one filled level for every 20 anions, which in oxides usually puts it 0.2 to 0.7 eV under the highest, and with nitrogen can put it further. Its conduction edge passes over up to as many empty levels that are spread over fewer than ten atoms.", "run_times": ["r²SCAN and HSE06 on the channel's crystal (4 atoms): 11 s on 16 vCPUs (Intel Xeon).", "melt, quench and vibrations of the glass with PET-MAD, 6 runs (123 atoms): 1,770 to 2,508 s each on 4 vCPUs (AMD EPYC).", "r²SCAN relaxation of the glass in the DFT code, 6 runs (123 atoms): 334 to 1,331 s each on 16 vCPUs (Intel Xeon).", "levels of the glass in the DFT code, once with HSE06 and twice with dielectric-dependent PBE0, 6 runs (123 atoms): 601 to 1,377 s each on 16 vCPUs (Intel Xeon).", "melt and quench of the insulator on the channel with PET-MAD, 10 runs (311 atoms): 1,170 to 2,218 s each on 16 vCPUs (AMD EPYC).", "r²SCAN relaxation of the stack in the DFT code, 10 runs (401 atoms): 516 to 1,323 s each on 16 vCPUs (Intel Xeon)."]}